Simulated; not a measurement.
{"formula": "Ag2Te", "space_group": "P2_1/c", "property": "relaxed structure and formation energy", "method": {"name": "r²SCAN", "program": "dft", "known_error": "On compounds other than oxides and halides in our tests, it missed measured formation enthalpies by 0.06 eV per atom and volumes by 1.6% on average. Its competing phases and elements may have used any of our builds. Put on one zero, their energies agreed within 0.13 meV per atom in nine of ten, but about one magnetic run in fifty ended in another state."}, "notes": ["A learned potential took the relaxation's first steps, and DFT finished it. No distortion of lower symmetry was looked for, except any that an order of spins or orbitals brings, so the crystal may be unstable against one.", "The values with spin–orbit coupling rest on a further run, with no atom moved. All the others leave it out.", "The hull is built from a list of measured and predicted phases of these elements, in the same method. Most of those were relaxed by a learned potential and then loosely by DFT, which in a few left the potential's cell as it was.", "In our tests the cohesive energies of 22 transition metals missed by 0.4 eV per atom on average, and a compound carries its elements' errors in proportion.", "A label such as Ag1 counts that element's sites, in the structure's order.", "The formation energy is relative to fcc Ag and trigonal Te.", "A real form can lie above another if it is made at high pressure or temperature. DFT can also misrank two forms, as r²SCAN puts rutile above anatase, and hcp Co above bcc.", "r²SCAN puts Cu's and Ag's filled d levels too high, so such a compound's gap is typically 0.6 to 1.1 eV too narrow, and can close."], "caution": "Some of these results are doubtful; see the notes after them.", "structure": {"cell": {"a": 8.004, "b": 4.498, "c": 9.054, "beta": 121.93}, "sites": [["Ag", "4e", 0.0322, 0.1174, 0.1589], ["Ag", "4e", 0.3349, 0.645, 0.3471], ["Te", "4e", 0.2724, 0.1468, 0.5316]], "relaxed_in": "r²SCAN", "before_relaxation": {"source": "a measured one from the Crystallography Open Database", "space_group": "P2_1/c", "cell": {"a": 8.058, "b": 4.468, "c": 8.977, "beta": 123.03}, "sites": [["Ag", "4e", 0.0188, 0.1507, 0.1478], ["Ag", "4e", 0.3327, 0.6617, 0.337], ["Te", "4e", 0.2718, 0.1584, 0.5293]]}}, "values": {"formation_energy_eV_per_atom": -0.094, "energy_above_hull_meV_per_atom": 9, "cohesive_energy_eV_per_atom": 2.76, "band_gap_eV": 0.0, "states_at_fermi_level_per_eV_per_atom": 0.013, "unenhanced_sommerfeld_coefficient_mJ_per_K2_per_mol_of_atoms": 0.03, "density_g_per_cm3": 8.24, "volume_Å3_per_atom": 23.06, "magnetic_order": "none", "formation_energy_with_spin_orbit_eV_per_atom": -0.088, "band_gap_with_spin_orbit_eV": 0.0, "states_at_fermi_level_with_spin_orbit_per_eV_per_atom": 0.017, "dimensions_of_bonding": 3, "is_polar": false, "nearest_neighbours_Å": {"Ag–Ag": 2.84, "Ag–Te": 2.87}, "neighbours": {"Ag1": "6 Ag at 2.84 to 3.17 Å and 4 Te at 2.87 to 3.18 Å", "Ag2": "4 Te at 2.88 to 3.00 Å and 4 Ag at 2.91 to 3.17 Å", "Te": "8 Ag at 2.87 to 3.18 Å"}, "lowest_mixture_of_other_formulas": [{"formula": "AgTe", "space_group": "Pnma", "share_of_atoms": 0.667, "formation_energy_eV_per_atom": -0.069, "structure_is_from": "the Materials Project"}, {"formula": "Ag", "share_of_atoms": 0.333}], "energy_above_that_mixture_meV_per_atom": -48}, "measured": ["Measured at 295 K: a = 8.058 Å, b = 4.468 Å, c = 8.977 Å and β = 123.03° (Acta Crystallographica C, 1993; COD 2001429). The relaxed volume is 2.1% larger. In the measured cell, the relaxed fractional coordinates put every atom within 0.18 Å of its measured place.", "The measured enthalpy of formation is −0.129 eV per atom, taken here to be of the form with space group P2_1/c (quoted from Dean, Lange's Handbook of Chemistry, 1979).", "The measured band gap is 0.064 eV, at an unstated temperature, taken here to be of the form with space group P2_1/c (quoted by Zulkepli et al., Micromachines, 2021).", "The measured hardness is 0.294 GPa, a mean Vickers hardness, under 0.98 N, by microindentation, on grains of the natural mineral (Young, thesis, 1961).", "The measured pressure of the first change of structure is 2.4 GPa, to a monoclinic phase with the same space group, at room temperature, by x-ray diffraction, on a powder (Zhao et al., arXiv:1301.3212, 2013).", "A measured enthalpy of formation is usually for about 298 K, and from the elements in their standard states. It includes zero-point motion and the heat that the compound and its elements take up from 0 K, which a calculated formation energy leaves out.", "A measured gap includes the effects of vibrations and of spin–orbit coupling, which usually narrow it, and an optical one is lower again by the exciton's binding. Where the gap is indirect, a value that isn't said to be direct or indirect may be the lowest direct gap.", "Measured: band gap 0.06 eV.", "Measured: band gap 0.01 eV (absorption derived from THz-to-UV reflectivity).", "Measured: band gap 0.1 eV (α, monoclinic).", "Measured: cohesive energy 2.82 eV per atom (heats of formation).", "Measured: density 8.32 g/cm³.", "Measured: density 8.318 g/cm³ (artificial material, specific gravity).", "Measured: formation enthalpy -37.22 kJ/mol (tabulated standard enthalpy of formation).", "Measured: formation enthalpy -0.129 eV per atom.", "Measured: formation enthalpy -36 kJ/mol (298.15 K).", "Measured: volume 22.61 Å³/atom (diffraction).", "Measured: volume 22.56 Å³/atom (297 K, diffraction)."], "notes_on_the_results": {"notes": ["The states at the Fermi level are averaged over about 0.1 eV. The mesh of k-points doesn't resolve so few, so they and the Sommerfeld coefficient are only rough.", "Through its 4 Te, Ag1 shares edges with 6 Ag, and corners with 16 Ag (Ag–Te–Ag 61 to 146°). Through its 4 Te, Ag2 shares edges with 4 Ag, and corners with 20 Ag (Ag–Te–Ag 61 to 152°).", "The crystal lies 9 meV per atom above another structure of this formula, one from our own calculations in space group P2_1/c too but with its atoms arranged differently. That structure has a formation energy of −0.103 eV per atom and 24.8 Å³ per atom, and is listed with 12 atoms in its primitive cell. On its own mesh of k-points, that structure's gap is 0.4 eV in r²SCAN (a full calculation, which looks between those k-points, may find it up to 1 eV narrower, or closed).", "The relaxed crystal is itself among the listed phases, one from the Materials Project, and the Materials Project or the COD lists a sample in its space group.", "No lower state came from starting with parallel spins.", "It has no gap, as the valence and conduction bands overlap, by at least 0.09 eV.", "With spin–orbit coupling it has no gap, as the valence and conduction bands overlap by at least 0.02 eV. Without it there is none, as they overlap by at least 0.09 eV. The two overlaps come from different k-points, so a change in them needn't all be the coupling's."]}, "run_times": {"relaxation_and_ground_state": ["r²SCAN single point, 2 runs (12 atoms): 12 s (32 k-points, spin-polarised) and 14 s (120 k-points, light settings) on 4 vCPUs (AMD EPYC).", "r²SCAN single point, 3 runs (12 atoms): from 9 s (120 k-points, spin-polarised, light settings) to 18 s (324 k-points) on 16 vCPUs (AMD EPYC), summing to 37 s.", "r²SCAN relaxation (12 atoms, 140 k-points, 6 steps): 19 s on 16 vCPUs (AMD EPYC).", "r²SCAN single point with band energies, 3 runs (12 atoms, 168 k-points): from 10 s (bands at 10 k-points) to 18 s (bands at 222 k-points) on 16 vCPUs (AMD EPYC), summing to 44 s.", "r²SCAN single point with density of states (12 atoms, 80 k-points, 640-point k-mesh for the density of states): 17 s on 16 vCPUs (AMD EPYC).", "r²SCAN+SOC single point with density of states (12 atoms, 80 k-points, 640-point k-mesh for the density of states): 5.9 min on 16 vCPUs (AMD EPYC).", "r²SCAN+SOC single point with band energies (12 atoms, 80 k-points, bands at 15 k-points): 23 s on 16 vCPUs (AMD EPYC).", "Together these used 2.2 vCPU-hours."]}}